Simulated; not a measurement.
{"formula": "Ca3GaP3", "space_group": "Pnma", "property": "relaxed structure and formation energy", "method": {"name": "r²SCAN", "program": "dft", "known_error": "On compounds other than oxides and halides in our tests, it missed measured formation enthalpies by 0.06 eV per atom and volumes by 1.6% on average. Its competing phases and elements may have used one too. Put on one zero, their energies agreed within 0.13 meV per atom in nine of ten, but about one magnetic run in fifty ended in another state."}, "notes": ["A learned potential took the relaxation's first steps, and DFT finished it. No distortion of lower symmetry was looked for, except any that an order of spins or orbitals brings, so the crystal may be unstable against one.", "The hull is built from a list of measured and predicted phases of these elements, in the same method. Most of those were relaxed by a learned potential and then loosely by DFT, which in a few left the potential's cell as it was.", "A label such as Ca1 counts that element's sites, in the structure's order.", "The formation energy is relative to fcc Ca, α-Ga and black P (measured enthalpies usually start from red P or else from white P, which lies higher)."], "values": {"formation_energy_eV_per_atom": -1.196, "energy_above_hull_meV_per_atom": 0, "cohesive_energy_eV_per_atom": 3.95, "band_gap_eV": 0.93, "gap_is_direct": true, "least_direct_gap_eV": 0.93, "density_g_per_cm3": 2.95, "volume_Å3_per_atom": 22.74, "magnetic_order": "none", "dimensions_of_bonding": 3, "is_polar": false, "nearest_neighbours_Å": {"Ga–P": 2.42, "Ca–P": 2.82}, "neighbours": {"Ca1": "6 P at 2.88 to 3.21 Å [CaP₆ octahedron, uneven bonds, angles 83 to 98°]", "Ca2": "5 P (2 at 2.82, 1 at 2.89 and 2 at 2.95 Å) and 2 Ga at 3.06 Å [1 more P at 3.69 Å]", "Ca3": "6 P at 2.86 to 3.40 Å [CaP₆ octahedron, uneven bonds, angles 83 to 97°]", "Ga": "4 P (2 at 2.42 and 2 at 2.47 Å) and 2 Ca at 3.06 Å [GaP₄ tetrahedron, angles 103 to 112°]", "P1": "2 Ga at 2.47 Å (111° apart) and 5 Ca at 2.89 to 3.21 Å", "P2": "1 Ga at 2.42 Å and 6 Ca (5 at 2.82 to 2.93 and 1 at 3.40 Å)", "P3": "1 Ga at 2.42 Å and 6 Ca (2 at 2.86, 2 at 2.95 and 2 at 3.04 Å)"}, "shortest_distances_of_other_pairs_Å": {"Ca–Ca": 3.41}, "lowest_mixture_of_other_formulas": [{"formula": "Ca11GaP9", "space_group": "Iba2", "share_of_atoms": 0.5, "formation_energy_eV_per_atom": -1.306, "structure_is_by_analogy": true}, {"formula": "Ca3Ga2P4", "space_group": "C2/c", "share_of_atoms": 0.429, "formation_energy_eV_per_atom": -1.05, "structure_is_from": "the Materials Project"}, {"formula": "CaGaP", "space_group": "Pnma", "share_of_atoms": 0.071, "formation_energy_eV_per_atom": -0.943, "structure_is_from": "Alexandria"}], "energy_above_that_mixture_meV_per_atom": -26}, "structure": {"cell": {"a": 11.97, "b": 4.07, "c": 13.068}, "sites": [["Ca", "4c", 0.0692, 0.25, 0.1063], ["Ca", "4c", 0.2738, 0.25, 0.2881], ["Ca", "4c", 0.3549, 0.25, 0.0003], ["Ga", "4c", 0.0594, 0.25, 0.7024], ["P", "4c", 0.042, 0.25, 0.3503], ["P", "4c", 0.1005, 0.25, 0.8838], ["P", "4c", 0.2431, 0.25, 0.6251]], "relaxed_in": "r²SCAN", "before_relaxation": {"source": "a calculated one from the Alexandria database", "space_group": "Pnma", "cell": {"a": 12.024, "b": 4.084, "c": 13.111}, "sites": [["Ca", "4c", 0.0685, 0.25, 0.1067], ["Ca", "4c", 0.2737, 0.25, 0.2888], ["Ca", "4c", 0.3549, 0.25, 0.0017], ["Ga", "4c", 0.0589, 0.25, 0.7023], ["P", "4c", 0.0429, 0.25, 0.3511], ["P", "4c", 0.1007, 0.25, 0.8845], ["P", "4c", 0.2442, 0.25, 0.6252]]}}, "notes_on_the_results": {"notes": ["Through its 6 P, Ca1 shares faces with 2 Ca, edges with 5 Ca and 2 Ga, and corners with 13 Ca (Ca–P–Ca 120 to 155°) and 3 Ga. Through its 5 P, Ca2 shares a face with 1 Ca, edges with 6 Ca and 2 Ga, and corners with 9 Ca (Ca–P–Ca 120 to 155°) and 2 Ga. Through its 6 P, Ca3 shares a face with 1 Ca, edges with 7 Ca and 3 Ga, and corners with 10 Ca (Ca–P–Ca 126 to 155°) and 3 Ga. Through its 4 P, Ga shares edges with 7 Ca, and corners with 8 Ca and 2 Ga (Ga–P–Ga 111°).", "Learned potentials relaxed some other structures of this formula and put them higher, and DFT didn't calculate them, so one may still be lower. The nearest is in space group Cmce, and is estimated to lie about 15 meV per atom higher.", "The relaxed crystal is itself among the listed phases, one built by analogy with a form of Ca₃InP₃.", "No moments survive from a start with parallel spins.", "The band gap is direct, at Γ.", "At its size, the gap in r²SCAN is typically 20 to 40% too narrow, by our tests, and can be under half the real one."]}, "run_times": {"relaxation_and_ground_state": ["The learned potential PET-MAD, first guess at the structure, which DFT may not use (28 atoms): 12 s on 4 vCPUs (AMD EPYC).", "r²SCAN single point (28 atoms, 20 k-points, spin-polarised): 44 s on 4 vCPUs (AMD EPYC).", "r²SCAN single point (28 atoms, 84 k-points): 15 s on 16 vCPUs (AMD EPYC).", "r²SCAN relaxation (28 atoms, 32 k-points, 6 steps): 19 s on 16 vCPUs (AMD EPYC).", "r²SCAN single point with band energies, 2 runs (28 atoms, 40 k-points): 17 s (bands at 4 k-points) and 45 s (bands at 74 k-points) on 16 vCPUs (AMD EPYC).", "Together these used 29 vCPU-minutes."]}}